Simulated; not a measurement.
{"title": "The residual resistivity of CuAl2 (θ phase) with C between the sites, 2.9 for each 100 of all its sites", "composition, at.%": {"Cu": 32.4, "Al": 64.8, "C": 2.8}, "the perfect crystal": "CuAl2 (θ phase), I4/mcm (140)", "series": ["The residual resistivity of CuAl2 (θ phase) with C between the sites", "The residual resistivity of CuAl2 (θ phase) with defects, about 3 for each 100 of all the crystal's sites", "The residual resistivity of conductors with C between the sites, about 3 for each 100 of all the crystal's sites"], "method": "The Kubo–Greenwood formula, summed by our own script on the levels and velocities of plane-wave PAW DFT in VASP 6.6.1, in r²SCAN, PBEsol and LDA, all on structures that PBEsol relaxed at 520 eV on 2×2×2 k-points. Each method has one self-consistent run on each cell, on 8 other inequivalent k-points, at 400 eV, with a Gaussian smearing of 0.1 eV and the PBE PAW datasets C, Al and Cu. The runs have no spin, and no moments were tried. A periodic cell conducts perfectly by itself, so each one's conductivity, as a mean over directions, was summed with an added scattering rate η of 0.1 to 0.5 eV (a Lorentzian's half width), and fitted to 1/(ρ + aη) + cη. The result is the cells' mean ρ, and the extrapolation is our own. The atoms are at rest, so it leaves out phonons, as well as grain boundaries, surfaces, spin–orbit coupling and localisation beyond the cell.", "structures found by": "Three supercells of different shapes each had 70 Cu and 140 Al sites. In each, 6 C atoms were put at random, but at least 2.45 Å apart, on images of one place. That place is the lowest that the learned potential PET-MAD found for a lone one, by relaxing it from 8 holes and points between neighbours. Each cell was shaken and relaxed on PET-MAD, and PBEsol then relaxed its atoms and its cell. The disorder is frozen in, and wasn't annealed. We didn't calculate whether the crystal would hold so much, or would hold it in this form, so a real film may instead have other defects, clusters or a second phase.", "our tests": "We compared about 680 of our results with about 3 defects for each 100 sites, in PBEsol, with the dilute limit by another method and program, which they needn't match exactly. In hosts with ample carriers, about 530 defects with no spin gave a median of 0.99 times that limit, with four fifths between 0.78 and 1.22 times, and all between 0.3 and 2.5. Another 70 weak scatterers, whose limit is under 5 µΩ·cm, gave 0.8 to 2.3 times, and 34 that were run with spin 0.2 to 1.9. In semimetals and other hosts with few carriers, 46 gave 0.1 to 3.3 times. That leaves out the cases that we call unresolved and ten whose guests lay in another place, and no larger amount was compared. The functionals share these errors, so their spread is no bound on them.", "lab check": "This method narrowly passed its lab check on crystals. r²SCAN (or PBEsol, for three with moments) was off by a factor of 1.32 on average, where our limit for passing is 1.35, against the measured residual resistivities of 21 crystals with 2 to 26% of vacancies or solutes. It gave 0.6 to 1.3 times the measured value, but 3.5 times for one nitride whose perfect crystal is unstable. It put in the right order all ten pairs that differ only in amount, and whose measured values differ by over 20%. None had interstitials or exchanged atoms, and none was of NiAl, TiN, Ru, Mo, Rh or Ir.", "results": {"r²SCAN": {"the residual resistivity, in µΩ·cm": 27.5, "the same from each cell alone, µΩ·cm": [28.2, 25.1, 29.2], "the same from η of 0.2 to 0.6 eV, µΩ·cm": 28.9, "the same for the perfect crystal, which should give zero, µΩ·cm": 0.8, "states at the Fermi level, per eV and atom": 0.3, "the perfect crystal's states there": 0.29}, "PBEsol": {"the residual resistivity, in µΩ·cm": 25.3, "the same from each cell alone, µΩ·cm": [25.4, 23.1, 27.5], "the same from η of 0.2 to 0.6 eV, µΩ·cm": 26.8, "the same for the perfect crystal, which should give zero, µΩ·cm": 0.7, "states at the Fermi level, per eV and atom": 0.32, "the perfect crystal's states there": 0.31}, "LDA": {"the residual resistivity, in µΩ·cm": 24.8, "the same from each cell alone, µΩ·cm": [24.6, 22.7, 27.1], "the same from η of 0.2 to 0.6 eV, µΩ·cm": 26.3, "the same for the perfect crystal, which should give zero, µΩ·cm": 0.7, "states at the Fermi level, per eV and atom": 0.32, "the perfect crystal's states there": 0.31}}, "the methods' range, as % of their mean": 10, "the resistivity over the number of defects for each 100 of all the sites, µΩ·cm": {"r²SCAN": 9.6, "PBEsol": 8.9, "LDA": 8.7}, "each element's rough share of the states at the Fermi level within the atoms' spheres, in r²SCAN, %": {"Cu": 53, "Al": 43, "C": 4}, "the relaxed cells, in PBEsol": {"density, g/cm³": 4.47, "the perfect crystal's density, g/cm³": 4.5, "swelling over the perfect crystal with as many sites, % by volume (unsure by 0.5 points or more)": 1.5, "a guest's mean number of host atoms within 1.25 times its distance from the second nearest": {"Al": 4.1}, "the largest principal strain of any cell against the perfect crystal, at equal volumes, % (unsure by up to 2 points)": 0.5, "rms move of the atoms from their sites, Å": 0.08, "shortest and typical distance from an atom of the first element to the nearest of the second, Å": {"C–C": [3.23, 5.36], "C–Cu": [2.47, 2.91], "C–Al": [1.94, 1.95], "Cu–Cu": [2.39, 2.42], "Cu–Al": [2.41, 2.53], "Al–Al": [2.65, 2.71]}}, "the first cell": {"vectors, Å": [[-12.079, -6.037, 4.851], [-6.034, 12.082, -4.828], [-2.998, -9.051, -12.067]], "atoms, Å": [["C", -15.04, -5.8, -10.85], ["C", -15.2, 0.04, -1.19], ["C", -11.98, -9.01, -6.0], ["C", -15.09, -12.31, -8.43], ["C", -6.18, -2.95, -8.42], ["C", -5.91, -3.12, 1.17], ["Al", -17.12, -2.06, -9.62], ["Al", -16.03, -6.95, -7.21], ["Al", -16.15, -4.97, -9.48], ["Al", -17.16, -3.94, -7.15], ["Al", -14.12, 0.96, -12.04], ["Al", -12.97, -3.94, -9.57], ["Al", -12.99, -2.08, -11.99], ["Al", -14.09, -0.96, -9.61], ["Al", -5.05, -8.12, -9.57], ["Al", -10.02, -0.95, -12.05], ["Al", -9.99, 0.98, -14.46], ["Al", -11.09, 2.07, -12.05], ["Al", -14.12, -5.05, -7.19], ["Al", -13.08, -10.09, -4.76], ["Al", -13.1, -8.0, -7.25], ["Al", -14.15, -6.97, -4.77], ["Al", -11.08, -2.01, -9.63], ["Al", -9.99, -6.98, -7.26], ["Al", -9.97, -5.05, -9.62], ["Al", -11.1, -3.95, -7.22], ["Al", -8.09, 0.97, -12.04], ["Al", -7.08, -4.07, -9.75], ["Al", -7.01, -2.03, -12.06], ["Al", -8.11, -0.9, -9.67], ["Al", -8.1, -5.09, -7.21], ["Al", -13.0, 2.07, -9.62], ["Al", -6.97, -8.09, -7.22], ["Al", -8.08, -7.01, -4.83], ["Al", -5.02, -1.98, -9.7], ["Al", -3.97, -7.0, -7.24], ["Al", -3.94, -5.11, -9.67], ["Al", -5.02, -4.03, -7.22], ["Al", -10.97, -7.96, -4.7], ["Al", -16.04, -0.95, -7.21], ["Al", -16.0, 0.93, -9.61], ["Al", -17.12, 2.07, -7.2], ["Al", -14.11, 0.97, -7.22], ["Al", -13.03, -3.95, -4.78], ["Al", -13.02, -2.04, -7.21], ["Al", -14.13, -0.94, -4.82], ["Al", -11.11, 3.99, -9.67], ["Al", -10.0, -0.95, -7.22], ["Al", -10.01, 0.99, -9.66], ["Al", -11.1, 2.08, -7.24], ["Al", -2.06, -5.09, -7.24], ["Al", -7.0, 2.08, -9.64], ["Al", -19.07, -2.03, -7.23], ["Al", -8.08, 5.08, -9.66], ["Al", -11.11, -2.04, -4.81], ["Al", -9.99, -6.99, -2.34], ["Al", -10.01, -5.08, -4.82], ["Al", -11.09, -4.0, -2.39], ["Al", -8.09, 0.97, -7.25], ["Al", -7.0, -3.97, -4.8], ["Al", -7.11, -1.91, -7.07], ["Al", -8.13, -0.92, -4.73], ["Al", -17.16, -2.05, -4.85], ["Al", -3.93, -0.92, -7.22], ["Al", -16.05, -5.05, -4.79], ["Al", -5.07, 2.09, -7.22], ["Al", -5.07, -2.06, -4.81], ["Al", -9.99, 5.09, -7.24], ["Al", -3.97, -5.09, -4.81], ["Al", -5.06, -3.98, -2.44], ["Al", -14.1, -5.07, -2.4], ["Al", -19.08, 2.06, -4.82], ["Al", -13.01, -8.1, -2.38], ["Al", -2.05, -0.97, -4.84], ["Al", -17.15, 3.97, -4.82], ["Al", -16.17, -1.07, -2.47], ["Al", -16.06, 0.97, -4.83], ["Al", -17.18, 2.09, -2.43], ["Al", -8.09, -5.09, -2.47], ["Al", -13.02, 2.08, -4.83], ["Al", -13.02, 3.99, -7.23], ["Al", -14.12, 5.07, -4.8], ["Al", -14.06, 1.04, -2.46], ["Al", -13.03, -3.99, 0.0], ["Al", -13.0, -2.08, -2.41], ["Al", -14.08, -1.02, 0.05], ["Al", -11.09, 3.98, -4.84], ["Al", -10.01, -0.95, -2.4], ["Al", -10.02, 0.97, -4.82], ["Al", -11.1, 2.06, -2.41], ["Al", -8.09, 7.01, -7.26], ["Al", -7.01, 2.05, -4.81], ["Al", -6.99, 3.98, -7.24], ["Al", -8.09, 5.06, -4.83], ["Al", -11.13, -2.07, -0.02], ["Al", -16.09, 5.07, -2.39], ["Al", -9.99, -5.11, -0.04], ["Al", -10.99, -4.12, 2.29], ["Al", -8.08, 0.97, -2.4], ["Al", -7.08, -4.07, -0.08], ["Al", -6.99, -2.07, -2.43], ["Al", -8.1, -0.93, -0.02], ["Al", -5.11, 3.94, -4.79], ["Al", -3.97, -0.97, -2.47], ["Al", -3.98, 0.96, -4.82], ["Al", -5.09, 2.05, -2.42], ["Al", -2.08, 0.94, -2.47], ["Al", -6.98, 8.1, -4.84], ["Al", -0.98, -2.07, -2.44], ["Al", -2.06, -0.96, 0.01], ["Al", -14.18, 6.97, -2.37], ["Al", -13.06, 2.04, 0.02], ["Al", -13.03, 3.97, -2.4], ["Al", -17.14, -3.96, -12.04], ["Al", -4.96, -1.95, -0.09], ["Al", -9.98, 5.11, -2.49], ["Al", -9.98, 6.98, -4.88], ["Al", -10.98, 7.97, -2.28], ["Al", -13.94, -4.92, -12.19], ["Al", -12.98, -9.97, -9.68], ["Al", -9.97, 0.95, -0.01], ["Al", -14.04, -7.02, -9.65], ["Al", -8.09, 7.01, -2.4], ["Al", -6.99, 2.05, -0.01], ["Al", -7.01, 3.98, -2.42], ["Al", -11.08, -3.98, -12.06], ["Al", -17.15, 3.98, 0.01], ["Al", -3.99, 5.08, -2.39], ["Al", -16.16, 1.06, 0.16], ["Al", -8.12, -0.93, -14.4], ["Al", -11.08, -8.08, -9.66], ["Al", -16.03, -0.96, -12.03], ["Al", -10.01, -11.05, -9.68], ["Al", -11.01, -10.11, -7.3], ["Al", -8.12, -5.07, -12.1], ["Al", -6.95, -9.99, -9.61], ["Al", -3.98, 0.97, 0.01], ["Al", -8.06, -6.98, -9.62], ["Al", -17.17, -8.11, -9.59], ["Al", -4.11, -7.14, -11.93], ["Al", -13.1, -2.02, 2.45], ["Al", -5.12, -3.94, -12.08], ["Al", -14.09, -11.09, -7.23], ["Al", -19.05, -3.98, -9.62], ["Al", -19.05, -2.08, -12.05], ["Al", -20.14, -0.96, -9.63], ["Cu", -18.1, -6.02, -8.39], ["Cu", -6.04, 0.02, -10.83], ["Cu", -15.06, -2.99, -10.82], ["Cu", -15.06, -3.0, -8.4], ["Cu", -12.05, 0.02, -13.26], ["Cu", -12.07, 0.02, -10.84], ["Cu", -15.16, -9.08, -6.02], ["Cu", -15.03, -9.05, -3.61], ["Cu", -12.05, -6.02, -8.43], ["Cu", -12.07, -5.96, -6.0], ["Cu", -9.06, -2.99, -10.85], ["Cu", -9.06, -2.99, -8.42], ["Cu", -8.99, -9.06, -6.01], ["Cu", -15.07, 3.02, -8.42], ["Cu", -6.0, -6.07, -8.44], ["Cu", -6.04, -6.02, -6.03], ["Cu", -18.08, 0.02, -8.44], ["Cu", -18.11, 0.01, -6.03], ["Cu", -15.08, -3.0, -6.0], ["Cu", -15.08, -3.0, -3.6], ["Cu", -12.04, 0.02, -8.42], ["Cu", -12.07, 0.01, -6.02], ["Cu", -9.04, 3.04, -10.86], ["Cu", -9.05, 3.03, -8.45], ["Cu", -12.07, -6.04, -3.59], ["Cu", -12.06, -6.04, -1.19], ["Cu", -9.07, -3.02, -6.01], ["Cu", -9.06, -3.02, -3.61], ["Cu", -6.02, 0.07, -8.42], ["Cu", -6.02, 0.02, -6.01], ["Cu", -6.03, -6.05, -3.63], ["Cu", -12.06, 6.04, -6.05], ["Cu", -3.03, -3.02, -6.05], ["Cu", -3.02, -3.03, -3.64], ["Cu", -6.04, 6.05, -8.46], ["Cu", -6.08, 6.04, -6.04], ["Cu", -15.07, 3.02, -6.01], ["Cu", -15.1, 3.02, -3.6], ["Cu", -15.08, -3.07, -1.19], ["Cu", -3.02, 3.03, -3.62], ["Cu", -12.08, 0.0, -3.6], ["Cu", -12.02, 0.03, -1.19], ["Cu", -9.04, 3.01, -6.04], ["Cu", -9.06, 3.02, -3.63], ["Cu", -12.09, -6.06, 1.21], ["Cu", -12.11, -6.09, 3.63], ["Cu", -9.04, -3.01, -1.21], ["Cu", -9.09, -3.0, 1.19], ["Cu", -6.04, 0.0, -3.61], ["Cu", -6.03, -0.01, -1.21], ["Cu", -9.04, 9.06, -6.05], ["Cu", -9.0, 9.06, -3.62], ["Cu", -15.08, 3.07, -1.17], ["Cu", -18.14, -6.03, -10.81], ["Cu", -12.08, 5.99, -3.62], ["Cu", -12.1, 6.04, -1.2], ["Cu", -12.08, -0.05, 1.22], ["Cu", -15.08, -8.99, -8.43], ["Cu", -9.04, 3.02, -1.21], ["Cu", -11.98, -6.02, -10.85], ["Cu", -6.06, 6.03, -3.61], ["Cu", -9.06, -3.01, -13.26], ["Cu", -12.0, -12.06, -8.46], ["Cu", -12.07, -12.15, -6.03], ["Cu", -9.02, -8.98, -10.86], ["Cu", -9.03, -9.06, -8.44], ["Cu", -3.09, 3.01, -1.21], ["Cu", -6.02, -6.02, -10.85], ["Cu", -9.02, 3.0, -15.68], ["Cu", -9.01, 3.03, -13.26]]}, "run_times": ["relaxations with the learned potential PET-MAD, and not DFT, 5 runs (55 to 216 atoms): 43 to 70 s each on 4 vCPUs (AMD EPYC).", "PBEsol relaxation, in VASP, 5 runs (210 to 216 atoms): 745 to 6,035 s each on 32 vCPUs (AMD EPYC, Intel Xeon).", "r²SCAN single point with optical matrix elements, in VASP, 6 runs (210 to 216 atoms): 1,583 to 3,839 s each on 32 vCPUs (AMD EPYC).", "PBEsol single point with optical matrix elements, in VASP, 6 runs (210 to 216 atoms): 1,181 to 2,223 s each on 32 vCPUs (AMD EPYC, Intel Xeon).", "LDA single point with optical matrix elements, in VASP, 6 runs (210 to 216 atoms): 894 to 1,947 s each on 32 vCPUs (AMD EPYC, Intel Xeon)."]}